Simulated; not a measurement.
{"material": "amorphous SiO₂/largely crystalline HfO₂ with an oxide layer of 75% Ta and 25% In", "family": "dipole layers between amorphous silica and largely crystalline hafnia", "design": {"dopant": "In", "codopant": "Ta", "share": 75}, "added_cations_1e14_per_cm2": {"In": 1.81, "Ta": 5.44}, "method": "Learned potentials made this structure. NEP89 quenched the two films, and PET-MAD relaxed them, and then, with every mass set to 25 u, melted the middle of the stack at 5000 K, held it at 3200 K for 4.5 ps, cooled it to 1400 K in 9 ps and then to 100 K, and relaxed it. r²SCAN at 500 eV (PAW, Γ point, dipole correction) then relaxed it for up to 12 steps, towards 0.12 eV/Å. Atoms tagged 0 stayed where the potentials put them, and those tagged 2 moved as one body. The undoped stacks' and crystalline oxides' values were calculated beforehand in the DFT code, with the same PAW files. A threshold shift is the vacuum step of a blank, which is the same stack with a layer of HfO₂, less this stack's.", "check_against_measurements": "This method missed its check: for six elements, differences between mean shifts were 0.32 V off, where 0.25 was allowed and predicting no change gives 0.44. That supports a large change's direction, and not its size. The other quantities are unchecked. No measured shift was compared for In.", "limits": "There is no silicon channel, gate metal or fixed charge, and the layer was put at the interface by hand. The potentials have no explicit long-range electrostatics. PET-MAD's energies favour large dipoles more than r²SCAN's do, so it probably exaggerates differences between layers. The slab's free faces can set its gap. The melt's height is fixed by an assumed volume for each oxide, which the added thickness mostly repeats.", "note": "This is one small glass. Its step scatters from glass to glass by 0.6 to 1.2 V, depending on the layer, so only the mean of many is a prediction. A state's shares are as the DFT code divides it among the atoms, and another division would give other shares.", "zero_of_the_shifts": "The blank only adds HfO₂ to HfO₂, which should shift nothing, yet its vacuum step lies 0.26 ± 0.05 V from that of the stack with no layer, for an unknown cause. So the zero of these shifts is unsure by about that much, and those from the blank were mostly more negative than the measured ones. This layer's mean shift is negative from the blank and positive from the stack with no layer, so the calculation doesn't show which way it moves a threshold.", "threshold_shift_of_all_cells_V": {"mean": -0.148, "standard_error": 0.063, "cells": 125, "mean_from_the_stack_with_no_layer": 0.108}, "r2SCAN": {"vacuum_step_hafnia_less_silica_eV": -1.065, "slab_gap_eV": 3.515, "highest_filled_state_shares": {"O": 0.95, "Si": 0.0, "Hf": 0.05, "In": 0.0, "Ta": 0.0}, "lowest_empty_state_shares": {"O": 0.37, "Si": 0.01, "Hf": 0.04, "In": 0.08, "Ta": 0.5}, "threshold_shift_V": 0.291, "largest_force_left_eV_per_angstrom": 0.069, "dopants": {"In": {"effective_coordination_number": 4.17, "oxygen_bond_angstrom": 2.093, "share_of_its_oxygens_on_Si": 0.38, "share_of_its_oxygens_on_Hf": 0.5}, "Ta": {"effective_coordination_number": 5.13, "oxygen_bond_angstrom": 1.942, "share_of_its_oxygens_on_Si": 0.31, "share_of_its_oxygens_on_Hf": 0.54}}, "Si_O_Si_bridges": 40, "oxygens_on_one_Si": 16, "O_O_bonds": 0}, "structure_from_the_learned_potentials": {"cell_angstrom": [10.5, 10.5, 30.0], "elements": "O O O O O O Si O O O O Si O Si O O O O O O Si Si O O O Si O O Si Si O O Si O O O Si Si O O O Si O Si O Si O O O O O Si Si Si O O Si Si O Si O Si O Si O O O Si O O O Si O O O Hf O O O Hf Hf Hf O O O Hf Hf O O O O O O O O O O O Hf O O Hf O Hf O Hf O O Hf Hf O O Hf O O Hf Hf Hf O O O O O Hf Hf Hf O O O O O O Hf O O O Hf Hf O O Hf Hf O O O O O O In Ta Ta Ta O O O O O O O O O O Ta O Ta Ta O O In O", "tags": "10001101011011010100010001101011110100110100101110011000110110110010001012112222121121221212222111111221211221212112211222212111121221121112221211111111111111111111111111", "positions_angstrom": [[1.324, 7.55, 12.851], [0.661, 9.747, 8.397], [6.392, 0.08, 6.133], [7.056, 6.276, 8.022], [8.865, 0.597, 11.619], [6.474, 4.621, 9.878], [3.548, 4.322, 8.644], [8.26, 7.855, 14.03], [1.014, 5.761, 5.774], [1.554, 9.515, 10.98], [3.692, 6.269, 13.709], [2.032, 4.522, 6.073], [4.896, 9.049, 10.645], [6.288, 9.757, 10.099], [0.21, 8.219, 6.279], [8.585, 2.25, 9.706], [8.786, 9.761, 7.122], [3.874, 5.367, 9.83], [6.623, 9.384, 8.547], [3.448, 2.837, 9.292], [7.683, 5.137, 8.953], [5.623, 8.151, 11.837], [4.848, 4.446, 7.675], [6.923, 8.059, 6.197], [3.56, 4.6, 5.422], [10.463, 5.522, 9.581], [5.601, 6.587, 11.446], [0.083, 6.417, 8.186], [1.491, 10.467, 9.676], [8.781, 2.547, 8.147], [6.55, 0.812, 10.397], [2.995, 9.32, 13.27], [1.558, 9.125, 12.544], [0.347, 9.927, 13.388], [0.452, 0.403, 6.019], [2.509, 2.984, 11.699], [10.4, 6.648, 6.576], [6.131, 1.59, 6.7], [0.603, 3.999, 9.805], [5.341, 8.378, 13.407], [1.228, 3.154, 5.624], [3.956, 2.893, 12.426], [7.602, 1.926, 7.259], [0.953, 1.858, 6.586], [0.734, 6.292, 10.757], [5.069, 4.354, 6.068], [8.875, 5.613, 9.959], [7.09, 8.894, 11.376], [0.11, 3.235, 12.285], [2.431, 1.623, 7.195], [10.278, 2.245, 7.64], [1.044, 2.903, 10.97], [7.831, 1.667, 11.023], [3.51, 1.493, 8.387], [5.62, 2.829, 5.748], [5.017, 1.381, 7.853], [8.302, 4.498, 18.935], [0.171, 3.404, 13.914], [8.871, 6.285, 6.089], [5.224, 5.182, 10.746], [0.949, 1.434, 10.216], [7.275, 6.494, 6.431], [9.753, 5.991, 13.077], [0.034, 6.951, 12.044], [2.263, 4.556, 7.685], [8.531, 4.134, 8.015], [7.455, 2.766, 12.114], [10.399, 9.663, 6.952], [6.222, 5.468, 5.676], [3.064, 0.186, 9.196], [9.641, 8.193, 11.614], [7.186, 9.444, 7.012], [7.447, 1.175, 20.912], [4.016, 10.157, 24.566], [3.909, 6.562, 20.756], [9.198, 7.456, 20.377], [9.252, 2.511, 22.565], [7.512, 7.717, 24.521], [7.518, 10.16, 24.569], [5.763, 3.758, 24.149], [5.89, 2.562, 20.436], [7.515, 1.1, 23.044], [7.784, 7.12, 16.301], [7.635, 8.73, 19.89], [4.014, 2.464, 24.516], [6.764, 8.745, 15.261], [4.018, 6.345, 23.043], [9.265, 10.481, 22.755], [1.734, 6.42, 18.403], [4.013, 4.908, 24.574], [0.031, 8.919, 20.206], [2.258, 2.504, 22.563], [0.518, 4.904, 24.578], [9.26, 7.758, 22.563], [5.767, 10.482, 22.751], [7.112, 9.772, 16.921], [0.096, 1.898, 14.499], [5.243, 9.516, 19.177], [2.45, 2.207, 20.366], [5.204, 7.331, 15.684], [0.594, 0.473, 16.85], [5.768, 9.01, 24.141], [5.761, 2.508, 22.56], [6.206, 5.998, 16.793], [7.513, 4.909, 24.578], [7.314, 10.339, 18.735], [8.904, 5.985, 19.004], [0.508, 2.462, 24.519], [9.262, 3.759, 24.153], [0.578, 10.113, 18.761], [5.767, 5.229, 22.759], [1.769, 8.842, 15.459], [7.515, 6.348, 23.048], [5.734, 6.702, 18.568], [0.573, 1.483, 20.806], [2.269, 9.007, 24.141], [0.519, 6.342, 23.046], [3.844, 10.158, 17.896], [2.411, 0.736, 18.992], [2.274, 7.754, 22.556], [7.508, 2.466, 24.521], [4.022, 7.715, 24.514], [9.267, 5.232, 22.766], [9.183, 2.139, 20.335], [4.015, 1.096, 23.041], [5.438, 2.9, 17.328], [0.521, 6.336, 20.926], [7.376, 6.555, 21.014], [1.438, 4.28, 14.534], [0.524, 7.713, 24.513], [4.166, 1.441, 20.965], [2.267, 5.226, 22.756], [9.266, 9.011, 24.146], [9.215, 0.595, 18.988], [9.538, 3.431, 18.883], [0.516, 10.154, 24.572], [8.715, 9.538, 12.741], [5.85, 7.639, 20.247], [2.13, 4.137, 20.019], [2.263, 10.478, 22.752], [0.514, 1.094, 23.046], [2.264, 3.758, 24.149], [7.321, 10.248, 14.063], [5.768, 7.757, 22.556], [4.486, 9.608, 15.685], [2.711, 6.656, 15.918], [6.206, 2.306, 15.44], [10.38, 6.456, 15.886], [4.748, 0.984, 14.648], [8.829, 6.157, 14.782], [1.11, 7.562, 16.879], [3.59, 8.067, 14.681], [7.128, 5.191, 14.857], [7.168, 4.328, 17.712], [7.566, 3.792, 20.281], [4.552, 4.6, 16.346], [9.304, 4.052, 14.546], [2.305, 8.908, 17.992], [4.599, 1.448, 12.651], [2.658, 1.12, 14.909], [6.485, 1.692, 18.634], [4.62, 3.383, 19.161], [2.178, 5.962, 20.123], [3.899, 3.496, 13.968], [3.198, 4.963, 14.916], [1.062, 0.371, 15.094], [4.935, 4.006, 11.783], [4.246, 1.392, 17.008], [7.379, 3.24, 14.054], [10.258, 8.572, 17.61]]}, "structure_after_r2SCAN": {"cell_angstrom": [10.5, 10.5, 30.0], "elements": "O O O O O O Si O O O O Si O Si O O O O O O Si Si O O O Si O O Si Si O O Si O O O Si Si O O O Si O Si O Si O O O O O Si Si Si O O Si Si O Si O Si O Si O O O Si O O O Si O O O Hf O O O Hf Hf Hf O O O Hf Hf O O O O O O O O O O O Hf O O Hf O Hf O Hf O O Hf Hf O O Hf O O Hf Hf Hf O O O O O Hf Hf Hf O O O O O O Hf O O O Hf Hf O O Hf Hf O O O O O O In Ta Ta Ta O O O O O O O O O O Ta O Ta Ta O O In O", "tags": "10001101011011010100010001101011110100110100101110011000110110110010001012112222121121221212222111111221211221212112211222212111121221121112221211111111111111111111111111", "positions_angstrom": [[1.204, 7.5, 12.826], [0.661, 9.747, 8.397], [6.392, 0.08, 6.133], [7.056, 6.276, 8.022], [8.769, 0.523, 11.563], [6.473, 4.582, 9.854], [3.548, 4.322, 8.644], [8.09, 7.74, 13.868], [1.014, 5.761, 5.774], [1.49, 9.455, 10.916], [3.536, 6.144, 13.555], [2.032, 4.522, 6.073], [4.828, 8.986, 10.559], [6.216, 9.735, 10.068], [0.21, 8.219, 6.279], [8.565, 2.211, 9.688], [8.786, 9.761, 7.122], [3.865, 5.368, 9.823], [6.623, 9.384, 8.547], [3.448, 2.837, 9.292], [7.683, 5.137, 8.953], [5.549, 8.09, 11.75], [4.848, 4.446, 7.675], [6.923, 8.059, 6.197], [3.56, 4.6, 5.422], [10.444, 5.499, 9.552], [5.611, 6.528, 11.409], [0.083, 6.417, 8.186], [1.488, 10.451, 9.652], [8.781, 2.547, 8.147], [6.461, 0.789, 10.36], [2.887, 9.263, 13.169], [1.44, 9.066, 12.469], [0.216, 9.859, 13.289], [0.452, 0.403, 6.019], [2.416, 3.031, 11.62], [10.4, 6.648, 6.576], [6.131, 1.59, 6.7], [0.537, 3.964, 9.742], [5.207, 8.309, 13.303], [1.228, 3.154, 5.624], [3.863, 2.848, 12.319], [7.602, 1.926, 7.259], [0.953, 1.858, 6.586], [0.73, 6.235, 10.738], [5.069, 4.354, 6.068], [8.864, 5.624, 9.955], [7.01, 8.85, 11.314], [-0.018, 3.126, 12.192], [2.431, 1.623, 7.195], [10.278, 2.245, 7.64], [0.961, 2.873, 10.906], [7.764, 1.616, 10.968], [3.51, 1.493, 8.387], [5.62, 2.829, 5.748], [5.017, 1.381, 7.853], [8.067, 4.276, 18.705], [-0.016, 3.294, 13.816], [8.871, 6.285, 6.089], [5.217, 5.128, 10.721], [0.918, 1.401, 10.176], [7.275, 6.494, 6.431], [9.633, 5.891, 12.955], [-0.057, 6.881, 11.982], [2.263, 4.556, 7.685], [8.531, 4.134, 8.015], [7.379, 2.726, 12.035], [10.399, 9.663, 6.952], [6.222, 5.468, 5.676], [3.064, 0.186, 9.196], [9.569, 8.13, 11.529], [7.186, 9.444, 7.012], [7.228, 0.941, 20.658], [3.796, 9.884, 24.312], [3.698, 6.313, 20.53], [8.983, 7.224, 20.127], [9.032, 2.237, 22.31], [7.292, 7.444, 24.266], [7.298, 9.886, 24.314], [5.543, 3.485, 23.894], [5.665, 2.348, 20.216], [7.295, 0.826, 22.789], [7.589, 6.982, 16.141], [7.43, 8.507, 19.681], [3.794, 2.191, 24.261], [6.594, 8.605, 15.11], [3.798, 6.071, 22.788], [9.045, 10.207, 22.5], [1.498, 6.25, 18.196], [3.793, 4.634, 24.32], [-0.16, 8.68, 19.993], [2.038, 2.231, 22.309], [0.298, 4.63, 24.324], [9.04, 7.485, 22.308], [5.547, 10.208, 22.497], [6.888, 9.627, 16.769], [-0.14, 1.796, 14.421], [5.039, 9.323, 19.015], [2.291, 2.026, 20.123], [5.017, 7.197, 15.534], [0.498, 0.392, 16.753], [5.548, 8.736, 23.886], [5.541, 2.234, 22.306], [6.016, 5.828, 16.605], [7.293, 4.635, 24.324], [7.089, 10.155, 18.587], [8.675, 5.763, 18.743], [0.288, 2.188, 24.264], [9.042, 3.485, 23.898], [0.391, 9.969, 18.635], [5.547, 4.955, 22.504], [1.607, 8.763, 15.325], [7.295, 6.074, 22.794], [5.525, 6.5, 18.372], [0.374, 1.244, 20.521], [2.049, 8.733, 23.887], [0.299, 6.068, 22.791], [3.657, 9.965, 17.721], [2.247, 0.524, 18.819], [2.054, 7.48, 22.302], [7.288, 2.192, 24.267], [3.802, 7.441, 24.26], [9.047, 4.958, 22.512], [8.976, 1.927, 20.09], [3.795, 0.822, 22.786], [5.16, 2.722, 17.143], [0.269, 6.08, 20.688], [7.165, 6.312, 20.765], [1.265, 4.146, 14.413], [0.304, 7.439, 24.258], [3.965, 1.188, 20.738], [2.047, 4.953, 22.501], [9.046, 8.737, 23.892], [8.998, 0.385, 18.773], [9.298, 3.207, 18.628], [0.296, 9.88, 24.317], [8.611, 9.459, 12.669], [5.642, 7.437, 20.044], [1.86, 3.939, 19.757], [2.043, 10.205, 22.498], [0.294, 0.82, 22.791], [2.045, 3.484, 23.894], [7.187, 10.148, 13.964], [5.548, 7.483, 22.302], [4.307, 9.472, 15.541], [2.518, 6.551, 15.734], [5.97, 2.148, 15.295], [10.196, 6.342, 15.715], [4.552, 0.81, 14.454], [8.651, 6.037, 14.63], [0.921, 7.46, 16.715], [3.412, 7.93, 14.536], [6.925, 5.07, 14.693], [6.915, 4.117, 17.507], [7.34, 3.576, 20.055], [4.322, 4.477, 16.226], [9.117, 3.96, 14.425], [2.129, 8.716, 17.845], [4.454, 1.373, 12.477], [2.48, 1.062, 14.695], [6.231, 1.507, 18.417], [4.296, 3.123, 19.006], [1.946, 5.754, 19.904], [3.78, 3.387, 13.871], [3.013, 4.846, 14.774], [0.904, 0.307, 14.985], [4.897, 3.946, 11.739], [3.981, 1.222, 16.838], [7.178, 3.112, 13.97], [10.06, 8.481, 17.394]]}, "run_times": ["melt and quench of 2 cells with the learned potential PET-MAD, 64 runs (170 atoms): 2,376 to 5,275 s each on 4 vCPUs (AMD EPYC, Intel Xeon).", "r²SCAN relaxation, 128 runs (170 atoms): 103 to 959 s each on 16 vCPUs (AMD EPYC, Intel Xeon).", "HSE06 single point, 4 runs (170 atoms): 453 to 756 s each on 16 vCPUs (AMD EPYC, Intel Xeon)."]}